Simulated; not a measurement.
{"formula": "C11H14N2O4", "space_group": "P-1", "property": "effective masses", "method": {"name": "r²SCAN+rVV10 without spin–orbit coupling or phonons, as the bare bands' conductivity masses, averaged over each edge's carriers at 300 K", "program": "The DFT code and BoltzTraP2 26.3.1"}, "notes": ["A carrier's mass is the harmonic mean over directions.", "The distance to the next band is the least at one k-point, among the states within 0.1 eV of the edge.", "A density-of-states mass gives the effective density of states at 300 K, and can lie under the conductivity mass where a band isn't parabolic.", "Values are capped at 50 mₑ. A heavier mass is only rough, and the interpolation's noise can make it far too light.", "Coordinates of k are in the reciprocal axes of the conventional cell."], "caution": "Some of these results are doubtful; see the notes after them.", "values": {"electron_mass_mₑ": 41, "electron_masses_by_direction_mₑ": {"at 18° from [10−1]": 25, "at 28° from the normal to the ac plane": 47, "at 26° from [110]": "over 50"}, "electron_density_of_states_mass_mₑ": 18, "effective_density_of_conduction_states_at_300_K_per_cm3": 1.9e+21, "conduction_bottom_at": "near k = (0.14, 0.37, 0.2)", "distance_to_the_next_conduction_band_eV": 0.01, "hole_mass_mₑ": 9.5, "hole_masses_by_direction_mₑ": {"at 5° from a": 3.5, "at 3° from b": 38, "normal to the ab plane": "over 50"}, "hole_density_of_states_mass_mₑ": 9.1, "effective_density_of_valence_states_at_300_K_per_cm3": 6.9e+20, "valence_top_at": "zone-boundary point k = (0.5, 0, 0.5)", "distance_to_the_next_valence_band_eV": 0.13}, "structure": {"cell": {"a": 5.823, "b": 7.225, "c": 13.192, "alpha": 81.03, "beta": 80.21, "gamma": 87.07}, "sites": [["C", "2i", 0.0356, 0.2349, 0.3798], ["C", "2i", 0.0743, 0.5136, 0.805], ["C", "2i", 0.0843, 0.7035, 0.0345], ["C", "2i", 0.0951, 0.3527, 0.8764], ["C", "2i", 0.2138, 0.7479, 0.6441], ["C", "2i", 0.2449, 0.5681, 0.7187], ["C", "2i", 0.2643, 0.9149, 0.6955], ["C", "2i", 0.2993, 0.2387, 0.8635], ["C", "2i", 0.3792, 0.7506, 0.5406], ["C", "2i", 0.445, 0.4567, 0.7066], ["C", "2i", 0.4733, 0.2957, 0.7775], ["H", "2i", 0.0556, 0.1064, 0.4336], ["H", "2i", 0.0517, 0.8253, 0.9788], ["H", "2i", 0.0823, 0.3999, 0.1816], ["H", "2i", 0.0719, 0.3539, 0.4162], ["H", "2i", 0.1443, 0.9211, 0.7681], ["H", "2i", 0.1661, 0.2279, 0.3104], ["H", "2i", 0.2437, 0.0464, 0.6439], ["H", "2i", 0.3424, 0.8756, 0.4872], ["H", "2i", 0.3552, 0.6287, 0.5043], ["H", "2i", 0.4419, 0.902, 0.7126], ["H", "2i", 0.4654, 0.0202, 0.9082], ["H", "2i", 0.4139, 0.5096, 0.3571], ["H", "2i", 0.4391, 0.4049, 0.0676], ["H", "2i", 0.4381, 0.2458, 0.4507], ["O", "2i", 0.1667, 0.7618, 0.3161], ["O", "2i", 0.3162, 0.085, 0.9317], ["O", "2i", 0.2882, 0.9588, 0.1783], ["O", "2i", 0.4277, 0.686, 0.9323], ["N", "2i", 0.2791, 0.6125, 0.0214], ["N", "2i", 0.3148, 0.8131, 0.2407]], "relaxed_in": "r²SCAN+rVV10", "starting_structure": "a measured one from the Crystallography Open Database"}, "ground_state": {"method": "r²SCAN+rVV10", "program": "dft", "energy_above_hull_meV_per_atom": 328, "magnetic_order": "none"}, "notes_on_the_results": {"notes": ["Electrons, whose edge lies at a point near k = (0.14, 0.37, 0.2): 25.4 mₑ at 18° from [10−1], 47.2 at 28° from the normal to the ac plane and 77 at 26° from [110], with a harmonic mean of 40.8. Their density-of-states mass, with all bands and valleys, is 17.8 mₑ. At the edge's own wavevector, the next band lies 0.07 eV higher. Among the states within 0.1 eV of the edge, that vertical distance falls to about 0.01 eV.", "Holes, whose edge lies at the zone-boundary point k = (0.5, 0, 0.5): 3.53 mₑ at 5° from a, 37.5 at 3° from b and 170 normal to the ab plane, with a harmonic mean of 9.50. Their density-of-states mass, with all bands and valleys, is 9.10 mₑ. At the edge's own wavevector, the next band lies 0.25 eV lower. Among the states within 0.1 eV of the edge, that vertical distance falls to about 0.13 eV.", "HSE06 puts the conduction bottom at zone-boundary point k = (0.5, 0.5, 0.5), so the electrons' masses may differ from these.", "The remaining notes are on the crystal's structure and ground state.", "Its volume ends 6% smaller than in the measured structure from which it began. The calculation leaves out thermal and zero-point expansion.", "In our tests on crystals of molecules, so narrow a gap in r²SCAN+rVV10 was typically 25 to 40% narrower than HSE06's, which may itself be too narrow."], "on_the_method": {"known_error": "We have no test on crystals of molecules or on bands as narrow as its electrons' and holes', whose masses depend strongly on the functional, and whose real carriers often hop as small polarons."}}, "run_times": {"this_property": ["r²SCAN+rVV10 single point with band energies, 5 runs (62 atoms, 24 k-points): from 12 s (bands at 2 k-points) to 79 s (bands at 320 k-points) on 16 vCPUs (Intel Xeon), summing to 3.9 min.", "BoltzTraP2, band interpolation and Boltzmann transport (62 atoms, 4 bands, 314 irreducible k-points): 3 s on 4 vCPUs (Intel Xeon).", "Together these used 63 vCPU-minutes."]}}